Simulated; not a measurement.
{"material": "amorphous SiO₂/largely crystalline HfO₂ with an oxide layer of 50% Al and 50% Be, at 3.6×10¹⁴ cations/cm²", "family": "thinner and thicker dipole layers between amorphous silica and largely crystalline hafnia", "design": {"dopant": "Be", "codopant": "Al", "share": 50, "cations": 4}, "added_cations_1e14_per_cm2": {"Al": 1.81, "Be": 1.81}, "method": "Learned potentials made this structure. NEP89 quenched the two films, and PET-MAD relaxed them, and then, with every mass set to 25 u, melted the middle of the stack at 5000 K, held it at 3200 K for 4.5 ps, cooled it to 1400 K in 9 ps and then to 100 K, and relaxed it. r²SCAN at 500 eV (PAW, Γ point, dipole correction) then relaxed it for up to 12 steps, towards 0.12 eV/Å. Atoms tagged 0 stayed where the potentials put them, and those tagged 2 moved as one body. The undoped stacks' and crystalline oxides' values were calculated beforehand in the DFT code, with the same PAW files. A threshold shift is the vacuum step of a blank, which is the same stack with a layer of HfO₂, less this stack's. The blank's layer has as many cations as this one. What HSE06 adds to the blank is taken from a blank with eight. No cell was tested for whether bonds still join the silica to the hafnia.", "check_against_measurements": "At this dose the method failed its check. With La, Al and Y, mean shifts from the blank were 0.165 V off, where predicting no shift gives 0.166, though the three came out in the measured order. From the stack with no layer, which wasn't the check's zero, they were 0.05 V off. The measured values were interpolated or scaled from other doses, and the other elements and quantities are unchecked at this one. Measured with Al alone, in other stacks: +40 mV for each 10¹⁴/cm² (Suarez-Segovia et al., IEEE Electron Device Letters), and +0.12 V for 0.56 nm of its oxide (Zheng et al., IEEE Transactions on Electron Devices, 2022). No measured shift was compared for Be.", "limits": "There is no silicon channel, gate metal or fixed charge, and the layer was put at the interface by hand. The potentials have no explicit long-range electrostatics. PET-MAD's energies favour large dipoles more than r²SCAN's do, so it probably exaggerates differences between layers. The slab's free faces can set its gap. The melt's height is fixed by an assumed volume for each oxide, which the added thickness mostly repeats.", "note": "This is one small glass. Its step scatters from glass to glass by 0.6 to 1.2 V, depending on the layer, so only the mean of many is a prediction. A state's shares are as the DFT code divides it among the atoms, and another division would give other shares.", "zero_of_the_shifts": "The blank only adds HfO₂ to HfO₂, which should shift nothing, yet its vacuum step lies 0.21 ± 0.05 V from that of the stack with no layer, for an unknown cause. So the zero of these shifts is unsure by about that much, and those from the blank were mostly more negative than the measured ones.", "threshold_shift_of_all_cells_V": {"mean": 0.135, "standard_error": 0.071, "cells": 126, "mean_from_the_stack_with_no_layer": 0.341}, "r2SCAN": {"vacuum_step_hafnia_less_silica_eV": -1.961, "slab_gap_eV": 4.139, "highest_filled_state_shares": {"O": 0.94, "Si": 0.0, "Hf": 0.05, "Be": 0.0, "Al": 0.0}, "lowest_empty_state_shares": {"O": 0.45, "Si": 0.0, "Hf": 0.54, "Be": 0.0, "Al": 0.0}, "threshold_shift_V": 1.297, "largest_force_left_eV_per_angstrom": 0.494, "dopants": {"Al": {"effective_coordination_number": 3.87, "oxygen_bond_angstrom": 1.775, "share_of_its_oxygens_on_Si": 0.25, "share_of_its_oxygens_on_Hf": 0.75}, "Be": {"effective_coordination_number": 3.42, "oxygen_bond_angstrom": 1.602, "share_of_its_oxygens_on_Si": 0.43, "share_of_its_oxygens_on_Hf": 1.0}}, "Si_O_Si_bridges": 43, "oxygens_on_one_Si": 10, "O_O_bonds": 0}, "structure_from_the_learned_potentials": {"cell_angstrom": [10.5, 10.5, 27.0], "elements": "O O O O O O O O O Si O O Si Si O Si Si Si O O O O O O O Si O O O O O Si O O O O O O O O O O Si Si Si O Si O O O Si O O O Si Si O O Si Si Si O Si O Si Si O O Si O Si Si O Hf O O Hf Hf Hf O O Hf Hf O O O O Hf O O O O Hf Hf Hf Hf Hf O O O O Hf Hf O O O Hf O Hf O O O Hf Hf O O Hf O O Hf O Hf O O O Hf Hf O O O O O O Hf O O O O O O O O O O O Be O Be Al O Al O O", "tags": "011011101101010001010010001001110010000111001101111111010001000001001111211122121221111211221111112221122222122211212222221212211111221222121111111111111", "positions_angstrom": [[2.528, 2.356, 7.771], [2.779, 7.909, 10.703], [9.492, 0.377, 10.567], [9.384, 2.866, 5.498], [2.848, 2.134, 12.181], [1.406, 4.225, 11.183], [9.462, 8.928, 14.824], [5.701, 1.542, 8.156], [4.52, 0.053, 12.442], [1.677, 8.418, 9.65], [9.777, 0.232, 5.768], [2.135, 8.852, 12.823], [1.121, 2.605, 8.545], [8.165, 1.222, 11.008], [4.651, 5.591, 5.228], [5.046, 5.304, 8.382], [5.757, 1.38, 6.543], [10.3, 9.881, 9.585], [10.267, 6.33, 7.584], [7.06, 0.145, 11.494], [6.161, 8.542, 7.886], [0.676, 4.146, 8.388], [6.058, 8.521, 12.686], [8.3, 8.687, 6.216], [2.06, 7.514, 8.369], [2.782, 2.344, 6.152], [9.642, 4.611, 12.41], [6.246, 7.569, 5.443], [6.214, 5.723, 7.351], [0.083, 8.358, 10.15], [1.452, 10.025, 9.289], [0.117, 5.221, 11.263], [2.756, 3.814, 5.464], [6.211, 10.37, 6.069], [7.622, 2.117, 9.757], [10.495, 1.789, 7.703], [9.468, 9.701, 8.222], [2.093, 6.323, 6.059], [4.251, 1.66, 5.93], [5.265, 9.205, 10.222], [1.207, 2.034, 10.037], [6.982, 7.332, 10.582], [6.706, 8.83, 6.389], [8.045, 3.649, 6.084], [9.554, 3.088, 13.0], [3.104, 10.046, 14.692], [3.29, 5.213, 6.047], [6.037, 5.916, 12.853], [8.403, 2.227, 12.253], [4.876, 6.645, 9.275], [5.737, 9.752, 11.68], [5.668, 4.029, 9.146], [8.335, 7.227, 13.019], [0.875, 6.569, 11.685], [1.117, 7.121, 7.098], [9.346, 7.321, 14.29], [1.428, 1.684, 5.503], [7.371, 4.934, 5.256], [9.78, 4.975, 8.35], [1.512, 2.639, 11.513], [6.162, 5.963, 5.745], [6.855, 2.518, 6.108], [9.676, 9.382, 6.652], [8.59, 4.231, 7.524], [10.389, 1.69, 6.072], [5.887, 7.92, 9.43], [3.717, 4.89, 7.577], [0.492, 8.458, 6.406], [6.876, 7.16, 12.255], [9.626, 5.308, 9.946], [6.048, 2.484, 9.457], [2.252, 7.309, 12.128], [3.33, 9.077, 21.772], [3.166, 4.159, 15.986], [2.283, 7.975, 15.885], [6.537, 2.506, 16.961], [1.581, 2.676, 21.342], [1.581, 7.925, 21.339], [4.729, 2.231, 12.749], [6.833, 6.636, 21.708], [3.264, 0.156, 17.938], [3.33, 5.261, 20.241], [5.081, 7.924, 21.34], [0.383, 2.249, 12.601], [6.77, 5.79, 18.078], [4.548, 5.81, 15.64], [8.572, 4.141, 17.079], [10.334, 0.011, 20.241], [10.446, 5.512, 18.08], [0.848, 10.498, 16.009], [10.329, 3.827, 21.765], [5.08, 9.391, 19.952], [1.5, 1.452, 17.3], [5.031, 1.469, 17.716], [4.948, 6.531, 17.557], [1.64, 6.824, 17.561], [8.519, 2.24, 17.739], [4.104, 3.878, 14.05], [10.332, 6.637, 21.708], [3.332, 1.387, 21.714], [1.582, 4.14, 19.95], [3.777, 9.306, 16.48], [1.194, 8.972, 14.627], [8.583, 9.395, 19.948], [1.583, 1.414, 19.76], [8.584, 6.666, 19.754], [8.581, 2.674, 21.334], [10.332, 9.078, 21.766], [9.493, 9.641, 16.775], [6.828, 3.825, 21.761], [5.078, 1.412, 19.754], [6.832, 1.385, 21.705], [8.657, 6.406, 17.535], [10.382, 4.158, 16.097], [5.081, 6.663, 19.756], [10.482, 7.968, 17.382], [5.079, 2.675, 21.335], [8.58, 4.144, 19.947], [8.586, 1.415, 19.752], [10.33, 5.26, 20.24], [1.584, 6.662, 19.756], [6.831, 0.009, 20.239], [10.235, 0.356, 18.186], [3.331, 3.828, 21.767], [3.39, 7.865, 17.995], [6.83, 5.26, 20.239], [3.331, 0.01, 20.245], [0.425, 7.186, 14.032], [1.552, 2.858, 15.748], [6.664, 0.026, 18.198], [3.345, 5.28, 17.969], [6.213, 1.867, 13.985], [1.584, 9.389, 19.948], [8.582, 7.927, 21.336], [7.978, 8.386, 17.306], [3.331, 6.636, 21.711], [10.331, 1.386, 21.711], [5.078, 4.142, 19.945], [5.526, 8.341, 16.762], [6.832, 9.076, 21.765], [9.001, 6.274, 15.517], [9.448, 3.266, 14.586], [8.333, 0.875, 16.185], [3.466, 2.637, 17.303], [5.336, 2.279, 10.898], [3.357, 9.844, 13.211], [10.485, 2.75, 17.627], [6.667, 9.16, 17.431], [4.589, 5.621, 13.796], [5.28, 0.36, 16.066], [6.713, 1.34, 15.509], [3.28, 6.469, 12.998], [1.561, 5.39, 16.035]]}, "structure_after_r2SCAN": {"cell_angstrom": [10.5, 10.5, 27.0], "elements": "O O O O O O O O O Si O O Si Si O Si Si Si O O O O O O O Si O O O O O Si O O O O O O O O O O Si Si Si O Si O O O Si O O O Si Si O O Si Si Si O Si O Si Si O O Si O Si Si O Hf O O Hf Hf Hf O O Hf Hf O O O O Hf O O O O Hf Hf Hf Hf Hf O O O O Hf Hf O O O Hf O Hf O O O Hf Hf O O Hf O O Hf O Hf O O O Hf Hf O O O O O O Hf O O O O O O O O O O O Be O Be Al O Al O O", "tags": "011011101101010001010010001001110010000111001101111111010001000001001111211122121221111211221111112221122222122211212222221212211111221222121111111111111", "positions_angstrom": [[2.528, 2.356, 7.771], [2.751, 7.983, 10.693], [9.403, 0.346, 10.582], [9.384, 2.866, 5.498], [2.525, 1.603, 12.257], [1.406, 4.057, 11.373], [9.063, 9.093, 14.575], [5.701, 1.542, 8.156], [4.412, 0.16, 12.398], [1.664, 8.454, 9.617], [9.777, 0.232, 5.768], [1.78, 9.204, 12.509], [1.121, 2.605, 8.545], [8.046, 1.181, 10.984], [4.651, 5.591, 5.228], [5.046, 5.304, 8.382], [5.757, 1.38, 6.543], [10.263, 9.88, 9.594], [10.267, 6.33, 7.584], [6.925, 0.129, 11.457], [6.161, 8.542, 7.886], [0.676, 4.146, 8.388], [5.86, 8.536, 12.614], [8.3, 8.687, 6.216], [2.06, 7.514, 8.369], [2.782, 2.344, 6.152], [9.629, 4.598, 12.429], [6.246, 7.569, 5.443], [6.214, 5.723, 7.351], [0.072, 8.363, 10.146], [1.407, 10.058, 9.27], [0.15, 5.138, 11.276], [2.756, 3.814, 5.464], [6.211, 10.37, 6.069], [7.523, 2.11, 9.764], [10.495, 1.789, 7.703], [9.468, 9.701, 8.222], [2.093, 6.323, 6.059], [4.251, 1.66, 5.93], [5.126, 9.248, 10.159], [1.088, 2.012, 10.042], [6.852, 7.364, 10.498], [6.706, 8.83, 6.389], [8.045, 3.649, 6.084], [9.33, 3.088, 12.984], [2.584, 10.452, 14.411], [3.29, 5.213, 6.047], [5.74, 5.938, 12.673], [8.226, 2.236, 12.189], [4.782, 6.665, 9.222], [5.554, 9.79, 11.64], [5.699, 4.063, 9.15], [8.09, 7.197, 12.843], [0.931, 6.487, 11.556], [1.117, 7.121, 7.098], [9.111, 7.497, 14.04], [1.428, 1.684, 5.503], [7.371, 4.934, 5.256], [9.78, 4.975, 8.35], [1.305, 2.446, 11.589], [6.162, 5.963, 5.745], [6.855, 2.518, 6.108], [9.676, 9.382, 6.652], [8.59, 4.231, 7.524], [10.389, 1.69, 6.072], [5.767, 7.96, 9.383], [3.717, 4.89, 7.577], [0.492, 8.458, 6.406], [6.629, 7.174, 12.13], [9.645, 5.212, 9.965], [5.974, 2.501, 9.436], [2.042, 7.557, 12.109], [2.79, 9.325, 21.47], [2.672, 4.432, 15.742], [1.619, 8.425, 15.66], [6.063, 2.742, 16.737], [1.04, 2.924, 21.039], [1.041, 8.173, 21.037], [4.44, 2.362, 12.602], [6.292, 6.884, 21.406], [2.741, 0.418, 17.616], [2.79, 5.509, 19.939], [4.541, 8.172, 21.038], [0.141, 2.157, 12.668], [6.257, 6.072, 17.808], [4.205, 5.898, 15.445], [8.06, 4.442, 16.819], [9.794, 0.259, 19.938], [9.953, 5.766, 17.798], [0.258, 10.866, 15.679], [9.788, 4.075, 21.463], [4.539, 9.639, 19.65], [0.982, 1.74, 16.998], [4.513, 1.721, 17.422], [4.441, 6.802, 17.28], [1.11, 7.136, 17.274], [8.063, 2.526, 17.466], [3.656, 4.036, 13.753], [9.791, 6.885, 21.406], [2.792, 1.635, 21.412], [1.041, 4.388, 19.648], [3.261, 9.592, 16.138], [0.736, 9.422, 14.246], [8.043, 9.643, 19.646], [1.043, 1.662, 19.458], [8.044, 6.914, 19.452], [8.04, 2.922, 21.032], [9.792, 9.326, 21.463], [9.017, 9.876, 16.499], [6.288, 4.073, 21.459], [4.537, 1.66, 19.452], [6.292, 1.633, 21.403], [8.15, 6.673, 17.27], [9.903, 4.487, 15.871], [4.54, 6.911, 19.454], [9.914, 8.246, 17.29], [4.539, 2.923, 21.033], [8.04, 4.392, 19.644], [8.046, 1.663, 19.45], [9.79, 5.508, 19.937], [1.043, 6.91, 19.454], [6.291, 0.257, 19.937], [9.722, 0.635, 17.895], [2.791, 4.076, 21.465], [2.88, 8.132, 17.662], [6.29, 5.508, 19.937], [2.791, 0.258, 19.943], [0.156, 7.553, 13.628], [1.067, 3.166, 15.484], [6.072, 0.199, 17.894], [2.819, 5.558, 17.695], [5.949, 2.172, 13.746], [1.044, 9.637, 19.646], [8.042, 8.175, 21.034], [7.44, 8.609, 16.894], [2.79, 6.883, 21.409], [9.791, 1.634, 21.409], [4.538, 4.39, 19.643], [4.989, 8.574, 16.39], [6.291, 9.324, 21.463], [8.85, 6.449, 15.288], [8.992, 3.316, 14.524], [7.837, 1.082, 15.975], [2.964, 2.915, 17.048], [5.072, 2.323, 10.774], [2.85, 10.502, 12.833], [10.008, 3.055, 17.392], [6.138, 9.392, 17.043], [4.286, 5.756, 13.626], [4.786, 0.661, 15.734], [6.275, 1.59, 15.294], [3.056, 6.879, 13.129], [1.108, 5.71, 15.751]]}, "run_times": ["melt and quench of 2 cells with the learned potential PET-MAD, 64 runs (153 atoms): 2,022 to 5,559 s each on 4 vCPUs (AMD EPYC, Intel Xeon).", "r²SCAN relaxation, 128 runs (153 atoms): 87 to 717 s each on 16 vCPUs (AMD EPYC, Intel Xeon).", "HSE06 single point, 4 runs (153 atoms): 352 to 826 s each on 16 vCPUs (AMD EPYC, Intel Xeon)."]}